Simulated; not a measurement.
{"formula": "C8H3ClO3", "space_group": "P-1", "property": "orbital make-up of the electronic states", "method": {"name": "r²SCAN+rVV10, with Löwdin's projections of the states", "program": "our DFT code", "known_error": "In our tests on 61 crystals, our DFT code and VASP agreed within 0.05 eV on a centre and 1 point on a share nine times in ten, but another choice of orbitals often changes a share by 10 to 60% of itself, and typically moves a centre by 0.1 eV, or by 0.3 for an early metal's d and 0.7 for a metal's p."}, "notes": ["Our DFT code projects the states on free atoms' orbitals, made orthogonal by Löwdin's method, and our own script averages over energy, so counts and shares are approximate.", "A shell's centre is the mean energy of the middle 80% of its filled states, over all its element's atoms, and its marks are the means around their 10% and 90% points. Its count includes its share of the bonds, so a formally empty shell has one too.", "What a shell has below the lowest energy that is counted, as in the 2s bands of N, O and F, is left out, so its count can be short.", "Energies are from the valence-band top, and states are counted down to −12 eV. A shell may have gaps between its marks, so its centre is a mean and needn't be a level. Weight in a distant band can pull a mark far out, and the centre too.", "The shares of the highest filled and the lowest empty state are means over any states that are degenerate with them. Those within 0.3 eV can differ, since a flatter band nearby can outweigh that state.", "The rest of the states lies in shells that aren't named, such as most elements' outer s, or in no orbital, as between the atoms.", "The remaining notes are on the crystal's structure and ground state.", "In a crystal of molecules, the gap in r²SCAN+rVV10 was typically 35 to 45% narrower than by G₀W₀ in our tests."], "values": {"filled_shells": {"C 2p": {"electrons_per_atom": 2.5, "centre_eV": -4.97, "lower_mark_eV": -9.8, "upper_mark_eV": -0.8}, "H 1s": {"electrons_per_atom": 0.7, "centre_eV": -5.52, "lower_mark_eV": -9.6, "upper_mark_eV": -3.1}, "O 2p": {"electrons_per_atom": 4.5, "centre_eV": -3.83, "lower_mark_eV": -8.3, "upper_mark_eV": -0.9}, "Cl 3p": {"electrons_per_atom": 5.0, "centre_eV": -2.6, "lower_mark_eV": -6.1, "upper_mark_eV": -0.6}}, "shares_within_0.3_eV_of_the_valence_band_top_percent": {"C 2p": 61, "Cl 3p": 32, "O 2p": 7, "the rest": 1}, "shares_within_0.3_eV_of_the_conduction_band_bottom_percent": {"C 2p": 71, "O 2p": 25, "Cl 3p": 1, "the rest": 2}, "shares_of_the_highest_filled_state_percent": {"C 2p": 67, "Cl 3p": 24, "O 2p": 8, "the rest": 1}, "shares_of_the_lowest_empty_state_percent": {"C 2p": 71, "O 2p": 26, "Cl 3p": 1, "the rest": 2}}, "structure": {"cell": {"a": 6.845, "b": 7.646, "c": 13.924, "alpha": 76.68, "beta": 87.8, "gamma": 84.62}, "sites": [["C", "2i", 0.0058, 0.3754, 0.1582], ["C", "2i", 0.0327, 0.4651, 0.2388], ["C", "2i", 0.0499, 0.1984, 0.0072], ["C", "2i", 0.1088, 0.0339, 0.6754], ["C", "2i", 0.1288, 0.7091, 0.9751], ["C", "2i", 0.1553, 0.6159, 0.9], ["C", "2i", 0.1819, 0.2777, 0.1441], ["C", "2i", 0.2087, 0.1882, 0.0682], ["C", "2i", 0.2683, 0.1203, 0.6149], ["C", "2i", 0.3001, 0.159, 0.5137], ["C", "2i", 0.3185, 0.2978, 0.2185], ["C", "2i", 0.3221, 0.1049, 0.7794], ["C", "2i", 0.4001, 0.161, 0.6783], ["C", "2i", 0.3961, 0.725, 0.4568], ["C", "2i", 0.4288, 0.7612, 0.3549], ["C", "2i", 0.4711, 0.2382, 0.4782], ["H", "2i", 0.0646, 0.1352, 0.9451], ["H", "2i", 0.1975, 0.1276, 0.464], ["H", "2i", 0.2931, 0.5416, 0.8883], ["H", "2i", 0.3465, 0.1145, 0.0557], ["H", "2i", 0.3249, 0.7307, 0.3057], ["H", "2i", 0.5046, 0.2704, 0.3998], ["O", "2i", 0.0329, 0.0297, 0.3455], ["O", "2i", 0.0721, 0.4283, 0.7283], ["O", "2i", 0.1466, 0.0299, 0.7739], ["O", "2i", 0.2219, 0.4102, 0.2745], ["O", "2i", 0.3832, 0.1149, 0.8572], ["O", "2i", 0.4854, 0.2388, 0.2349], ["Cl", "2i", 0.1836, 0.6325, 0.5054], ["Cl", "2i", 0.3223, 0.7127, 0.0506]], "relaxed_in": "r²SCAN+rVV10", "starting_structure": "a measured one from the Crystallography Open Database"}, "ground_state": {"method": "r²SCAN+rVV10", "program": "our DFT code", "energy_above_hull_meV_per_atom": 249, "magnetic_order": "none"}, "notes_on_the_results": {"notes": ["The remaining notes are on the crystal's structure and ground state.", "Its volume ends 7% smaller than in the measured structure from which it began. The calculation leaves out thermal and zero-point expansion."]}, "run_times": {"this_property": ["Our DFT code, r²SCAN+rVV10 single point with density of states (60 atoms, 48 k-points, 256-point k-mesh for the density of states): 4.4 min on 16 vCPUs (Intel Xeon)."]}}